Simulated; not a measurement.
{"formula": "RbThReN4", "space_group": "P2_1/m", "property": "refractive index and optical absorption", "method": {"name": "r²SCAN by independent particles, moved to HSE06's gap, without excitons, local fields, phonons or spin–orbit coupling", "program": "dft", "known_error": "In our tests on 54 crystals with direct gaps over 1.2 eV, it missed the refractive index measured below the gap by 3% on average, while Abbe numbers were about a quarter too high, and absorption near the edge was often only half the measured."}, "notes": ["If p, d or f levels of Re form a band edge, spin–orbit coupling mixes them, which can brighten a weak or forbidden transition, though not one that parity forbids, and can shrink the spread between polarisations.", "The onsets share the error of HSE06's gap. In our tests on 150 semiconductors to which it gave 1 to 4 eV, HSE06 missed the measured gap by 0.3 eV on average, and was up to about 1 eV too narrow in ionic ones.", "Coordinates of k are in the reciprocal axes of the conventional cell.", "The remaining notes are on the crystal's structure and ground state.", "The gap in r²SCAN is typically 20 to 30% too narrow, by our tests."], "structure": {"cell": {"a": 6.229, "b": 5.963, "c": 7.945, "beta": 104.99}, "sites": [["Rb", "2e", 0.2085, 0.25, 0.4244], ["Th", "2e", 0.2814, 0.25, 0.9412], ["Re", "2e", 0.754, 0.25, 0.8461], ["N", "2e", 0.9445, 0.25, 0.0559], ["N", "2e", 0.941, 0.25, 0.7068], ["N", "4f", 0.4371, 0.5137, 0.1673]], "relaxed_in": "r²SCAN", "starting_structure": "a calculated one from the Alexandria database"}, "values": {"refractive_index_at_long_wavelengths": 2.23, "electronic_permittivity": 4.97, "refractive_index_at_589_nm": 2.34, "refractive_index_at_589_nm_by_polarisation": {"perpendicular to the ab plane": 2.18, "along b": 2.26, "along a": 2.56}, "birefringence_at_long_wavelengths": 0.314, "birefringence_at_589_nm": 0.385, "abbe_number": 14, "onset_of_direct_absorption_at_1_per_μm_eV": 3.59, "onset_above_band_gap_eV": 0.18, "onset_of_direct_absorption_at_10_per_μm_eV": 3.74, "direct_absorption_at_589_nm_per_μm": 0, "efficiency_of_an_ideal_solar_cell_0.5_μm_thick_by_direct_absorption_percent": 0.9}, "ground_state": {"method": "r²SCAN", "program": "dft", "energy_above_hull_meV_per_atom": 8, "magnetic_order": "none"}, "notes_on_the_results": {"notes": ["Every transition is moved up by 0.70 eV, which makes the least direct gap 3.51 eV, as in HSE06. The band gap in HSE06 is 3.42 eV, and without phonons nothing is absorbed between the two.", "The transition across r²SCAN's least direct gap, at a point near k = (0.42, 0, −0.08), is weak: its Kane energy 2|p|²/m is 0.08 eV, as a mean over polarisations. The first transition at that point whose mean Kane energy is 1 eV or more lies 1.71 eV higher.", "Some polarisation reaches 1 per μm at 3.53 eV, and at 3.79 eV all of them do, a spread of 0.25 eV. The first polarisation lies along b and the last at 4° from c, 90° apart.", "Up to 11 eV, the mean ε₂, smoothed by 0.1 eV, has 5 peaks, of which the lowest in energy and the most prominent are 5.1 at 3.9 eV, 6.5 at 5.4 eV, 5.8 at 7.1 eV and 5.6 at 7.7 eV."]}, "run_times": {"this_property": ["HSE06 single point with band energies (14 atoms, 36 k-points, bands at 11 k-points): 63 s on 16 vCPUs (Intel Xeon).", "r²SCAN single point with independent-particle optics (14 atoms, 60 k-points, 30-point k-mesh for the optics, 145 bands, k·p interpolation between the k-points): 82 s on 4 vCPUs (Intel Xeon).", "r²SCAN single point with independent-particle optics (14 atoms, 60 k-points, 1 k-point for the optics, 60 empty bands): 27 s on 4 vCPUs (Intel Xeon).", "Together these used 24 vCPU-minutes."]}}